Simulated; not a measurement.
{"formula": "C6H12PN3S", "space_group": "R3m", "property": "Bader charges", "method": {"name": "r²SCAN+rVV10, with Bader's analysis of the density", "program": "our DFT code", "known_error": "In our tests on over 100 crystals, our DFT code's and VASP's mean charges of an element differed by 0.01 e in the median, and by about 0.3 e at most, in perchlorates, where our DFT code's match a calculation with all the electrons."}, "notes": ["Sites are numbered by element in the order of the structure's list, and are given only where an element's atoms differ by 0.05 e or more.", "A Bader charge is not an oxidation state: in a salt it's usually smaller, and in an alloy it also counts how the atoms share the space.", "Our own script averages the atoms' charges, and gives any maximum of the density on a bond between two like atoms of a non-metal or metalloid to those atoms.", "The remaining notes are on the crystal's structure and ground state.", "In a crystal of molecules, the gap in r²SCAN+rVV10 was typically 35 to 45% narrower than by G₀W₀ in our tests."], "values": {"mean_charges_e": {"C": 0.18, "H": 0.06, "P": 2.47, "N": -1.06, "S": -1.08}, "charges_of_unlike_sites_e": {"C1": 0.64, "C2": -0.28}, "mean_basin_volumes_Å3": {"C": 8.0, "H": 6.3, "P": 7.8, "N": 11.0, "S": 35.3}}, "structure": {"cell": {"a": 9.197, "c": 8.194}, "sites": [["C", "9b", 0.0865, 0.9135, 0], ["C", "9b", 0.2315, 0.7685, 0.4353], ["H", "9b", 0.0876, 0.9124, 0.1336], ["H", "9b", 0.1511, 0.8489, 0.9549], ["H", "18c", 0.0997, 0.3925, 0.3987], ["P", "3a", 0, 0, 0.6642], ["N", "9b", 0.2441, 0.7559, 0.6131], ["S", "3a", 0, 0, 0.4254]], "relaxed_in": "r²SCAN+rVV10", "starting_structure": "a measured one from the Crystallography Open Database"}, "ground_state": {"method": "r²SCAN+rVV10", "program": "our DFT code", "energy_above_hull_meV_per_atom": 201, "magnetic_order": "none"}, "run_times": {"this_property": ["Our DFT code, r²SCAN+rVV10 single point with Bader charges (23 atoms, 176 k-points): 24 s on 4 vCPUs (AMD EPYC)."]}}